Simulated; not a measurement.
{"formula": "ZnHfF6", "space_group": "R-3", "property": "refractive index and optical absorption", "method": {"name": "r²SCAN by independent particles, moved to HSE06's gap, without excitons, local fields, phonons or spin–orbit coupling", "program": "dft", "known_error": "In our tests on 54 crystals with direct gaps over 1.2 eV, it missed the refractive index measured below the gap by 3% on average, while Abbe numbers were about a quarter too high, and absorption near the edge was often only half the measured."}, "notes": ["The onsets rest on HSE06's gap, which is too narrow in such halides, and leave out excitons, which lower a real edge and so take back part of that error. In our tests on five, that gap lay from 1.5 eV under the measured edge of absorption to 0.3 above it.", "The remaining notes are on the crystal's structure and ground state.", "The gap of a halide in r²SCAN is typically 25 to 35% too narrow, by our tests."], "values": {"refractive_index_at_long_wavelengths": 1.46, "electronic_permittivity": 2.14, "refractive_index_at_589_nm": 1.47, "birefringence_at_long_wavelengths": 0.002, "birefringence_at_589_nm": 0.002, "abbe_number": 90, "onset_of_direct_absorption_at_1_per_μm_eV": 9.25, "onset_above_band_gap_eV": 0.57, "onset_of_direct_absorption_at_10_per_μm_eV": 9.4, "direct_absorption_at_589_nm_per_μm": 0, "efficiency_of_an_ideal_solar_cell_0.5_μm_thick_by_direct_absorption_percent": 0.0}, "structure": {"cell": {"a": 5.357, "c": 13.991}, "sites": [["Zn", "3a", 0, 0, 0], ["Hf", "3b", 0, 0, 0.5], ["F", "18f", 0.0008, 0.3999, 0.2495]], "relaxed_in": "r²SCAN", "starting_structure": "a calculated one, made by putting other elements into a structure from the Materials Project or the Crystallography Open Database and relaxing it with the learned potential PET-OMat"}, "ground_state": {"method": "r²SCAN", "program": "dft", "energy_above_hull_meV_per_atom": 10, "magnetic_order": "none"}, "notes_on_the_results": {"notes": ["Every transition is moved up by 1.74 eV, which makes the least direct gap 9.17 eV, as in HSE06. The band gap in HSE06 is 8.68 eV, and without phonons nothing is absorbed between the two.", "The transition across r²SCAN's least direct gap, at Γ, is forbidden or nearly so: its Kane energy 2|p|²/m is under 0.01 eV. The first transition at that point whose mean Kane energy is 1 eV or more lies 0.74 eV higher.", "The polarisations' onsets lie close together: their spread, from where one reaches 1 per μm to where all do, is 0.03 eV.", "Up to 16 eV, the mean ε₂, smoothed by 0.1 eV, has peaks of 1.1 at 9.6 eV, 5.5 at 10.8 eV, 1.8 at 13.5 eV and 1.5 at 14.7 eV."]}, "run_times": {"this_property": ["HSE06 single point with band energies (8 atoms, 50 k-points, bands at 6 k-points): 8 s on 16 vCPUs (AMD EPYC).", "r²SCAN single point with independent-particle optics (8 atoms, 162 k-points, 81-point k-mesh for the optics, 74 bands, k·p interpolation between the k-points): 33 s on 4 vCPUs (AMD EPYC).", "r²SCAN single point with independent-particle optics (8 atoms, 162 k-points, 1 k-point for the optics, 24 empty bands): 10 s on 4 vCPUs (AMD EPYC).", "Together these used 5.0 vCPU-minutes."]}}